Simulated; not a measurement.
{"fragment": "NO", "formula": "NO", "covered_by": "Si*, 18 in the cell, or 15.4 a nm²", "face": "CoSi(100)", "about": "Part of a network of reactions for the thermal atomic layer deposition of CoSi on itself. The slab was cut from the crystal at rev-vdW-DF2's lattice (a = 4.419 Å), and is 7.5 Å thick, with its lowest 50% of atoms held and Co and Si outermost. In rev-vdW-DF2 it had the lowest surface energy, by only 1 to 3%, of 29 endings of 6 low-index faces that aren't polar, each in its smallest cell, at chemical potentials midway between those of the film's equilibria with its two neighbouring solids. In rev-vdW-DF2's tests of this slab with Cl, CO and an adatom, a finer k-mesh than the energies' moved an energy of adsorption by up to 0.008 eV (0.5%), a wider cell (where the site was the same) by 0.005 eV (0.3%), and more held layers by 0.01 eV (0.7%), where the percentages are of those energies' mean size. The clean slab has no moment in rev-vdW-DF2, but r²SCAN+rVV10 has a magnetic state that is 20 meV an atom lower, which isn't used.", "method": "Plane-wave PAW DFT in our DFT code. rev-vdW-DF2 made the structures and vibrations, from starts that learned potentials proposed, and r²SCAN+rVV10, optB88-vdW and RPBE are single points on those structures. optB88-vdW is close kin to rev-vdW-DF2, so their agreement shows little. RPBE has no dispersion, so it binds large fragments too weakly, to the slab and to each other. A star marks what is adsorbed. Energies are electronic, with no zero-point energy unless they say so. PET-MAD ran with D3 dispersion. The slab is Co48Si48, with its lowest 48 atoms held, in a cell of 1.17 nm² by 25 Å, with a dipole correction. Its k-mesh is 2×2 shifted for structures and 3×3 for energies, which are extrapolated from a Gaussian smearing of 0.2 eV. Each energy had a search for lower electronic states. rev-vdW-DF2's also tested for a magnet, and the other methods have spin only where it found one. In a bond or a structure the slab's atoms are marked (s) and the layer's (l), and z is from the slab's highest atom under the layer alone. Atoms count as bonded within 1.22 times the sum of their covalent radii plus 0.1 Å, and hollows of different stacking aren't told apart. Wavenumbers are with the slab held still, so by the reduced mass the stretch of a bond to one of its atoms is too low, by up to about half where that atom is much the lighter. The layer is held still too, so the stretch of a heavy atom's bond to one of its light atoms can be several times too low. The layer serves as the surface. Its atoms stay near their places in the lowest arrangement found in which all touch the slab, and none of the slab's moves by over about 1.8 Å. Each energy is taken against that layer alone. Whatever the equation names is added to the whole layer. Whether such a layer would form, or last at a process's temperature, isn't tested here.", "the_layer_alone_in_rev-vdW-DF2": {"copies_by_their_bonds": {"Si to 1 Co and 1 Si": 10, "Si to 1 Co and 2 Si": 2, "Si to 2 Co and 2 Si": 2, "Si to 2 Co and 3 Si": 2, "Si to 2 Co and 1 Si": 1, "Si to 1 Co": 1}, "contacts_of_bonding_length_between_copies": {"Si–Si": 27}}, "known_errors": ["Against 9 binding energies of H, O and small molecules on Ru, Rh and Ir, derived from measurements, the mean absolute error was 0.33 eV (29% of the mean size) in rev-vdW-DF2, 0.49 (43%) in r²SCAN+rVV10, 0.33 (29%) in optB88-vdW and 0.29 (25%) in RPBE. In rev-vdW-DF2, all of them were too strong. RPBE's error is mostly that of NH₃ and two alkanes, which it binds too weakly or not at all. In rev-vdW-DF2, 7 differences between them of over 0.2 eV (0.61 on average) were 25% off, and 100% had the right sign. So rev-vdW-DF2 missed our pass mark (0.2 eV and 25%, with differences under 50% off and 85% right in sign). Trends between faces are barely tested. No measured case had a halogen, a precursor or a large ligand, or was on Mo or a compound.", "That check is of clean faces. Among spectators only two values were checked, water's binding among O on Ru and CO's barrier to burning among O on Rh (with 0.44 of a layer, against the measured 0.5), and the mean absolute error was 0.18 eV (20% of the mean size) in rev-vdW-DF2, 0.33 (37%) in r²SCAN+rVV10, 0.18 (21%) in optB88-vdW and 0.27 (30%) in RPBE. These are too few for a pass.", "A lower arrangement may exist. A fragment that is no step's reactant has seldom had such a start.", "Of 161 random states and tops on covered faces, a search twice as long from another seed found one lower by over 0.1 eV for 29 (18%), by 1.12 eV at most, and only a higher one for 25. It found one for 1 of the 2 that had none.", "In 14 random cases with no spin in the narrower cells, VASP's r²SCAN+rVV10 gave the saddles' heights over their two ends within 0.008 eV of this program's on average (1.0% of their mean size), and 0.04 eV at worst."], "search": "The learned potential PET-MAD relaxed 40 starts, and then 16 changes to the lowest. Another learned potential relaxed the lowest again, with more starts. DFT relaxed 3 of the proposed structures.", "reaction": "NO(g) → NO*", "its_energy_eV": {"covered": {"rev-vdW-DF2": -2.78, "r²SCAN+rVV10": -3.03, "optB88-vdW": -2.89, "RPBE": -1.89, "range": "1.14 eV, 43% of their mean size (0.25 eV without RPBE)", "signs": "agree"}, "clean": {"rev-vdW-DF2": -2.54, "r²SCAN+rVV10": -2.53, "optB88-vdW": -2.47, "RPBE": -2.09}}, "rise_from_the_clean_face_eV": {"rev-vdW-DF2": -0.24, "r²SCAN+rVV10": -0.49, "optB88-vdW": -0.42, "RPBE": 0.2, "range": "0.69 eV, 204% of their mean size (0.25 eV without RPBE)", "signs": "differ, but only by RPBE's"}, "in_rev-vdW-DF2": {"bonded": "N to 2 Si; O to 1 Si", "bonded_on_the_clean_face": "N to 1 Co", "bonds_to_the_slab_Å": {"N1–Si(l)": [1.75, 1.79], "O2–Si(l)": [1.7]}, "own_bonds_Å": {"N1–O2": 1.46}, "bader_charge_e": -2.32, "bader_charges_e": {"N1": -1.35, "O2": -0.97}, "work_function_eV": {"the_layer_alone": 4.58, "with_it": 4.71}, "structure_Å": "N1 0.00 0.00 2.48; O2 0.99 0.88 3.10; Si(l) 0.52 -1.55 1.85; Si(l) -1.21 0.82 1.43; Si(l) 2.45 0.69 2.26"}, "doubts": ["Some of these results are doubtful; see the notes after them."], "notes_on_the_results": {"doubts": ["NO* moves distant atoms of the slab or the layer by up to 0.58 Å, so its energy may include a change of the face itself."]}, "run_times": ["a search for a fragment's layers with the learned potential PET-MAD (120 atoms): 4,148 s on 16 vCPUs (AMD EPYC).", "anneals by molecular dynamics, and relaxations with a learned potential, and not DFT (114 atoms): 152 s on one shared H100.", "relaxations with a learned potential, and not DFT, 2 runs (114 to 116 atoms): 2 to 8 s each on one shared H100.", "rev-vdW-DF2 relaxation of a slab in our DFT code, 8 runs (114 to 116 atoms): 94 to 322 s each on 16 vCPUs (AMD EPYC, Intel Xeon).", "rev-vdW-DF2 single point on a slab in our DFT code, with a search for lower electronic states, 4 runs (114 to 116 atoms): 40 to 1,534 s each on 16 vCPUs (AMD EPYC, Intel Xeon).", "a search for a fragment's poses with the learned potential PET-MAD (116 atoms): 489 s on 16 vCPUs (AMD EPYC).", "r²SCAN+rVV10 single point on a slab in our DFT code, with a search for lower electronic states, 2 runs (114 to 116 atoms): 141 to 251 s each on 16 vCPUs (AMD EPYC, Intel Xeon).", "optB88-vdW single point on a slab in our DFT code, with a search for lower electronic states, 2 runs (114 to 116 atoms): 145 to 186 s each on 16 vCPUs (Intel Xeon).", "RPBE single point on a slab in our DFT code, with a search for lower electronic states, 2 runs (114 to 116 atoms): 100 to 122 s each on 16 vCPUs (AMD EPYC, Intel Xeon).", "rev-vdW-DF2 force constants of an adsorbate by finite differences in our DFT code (116 atoms): 711 s on 16 vCPUs (Intel Xeon)."]}